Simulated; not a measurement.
{"formula": "SiC", "space_group": "P6_3mc", "property": "a dopant's or impurity's charge states, levels and formation energy", "of": {"defect": "Cr on C's site", "site": ["C", "2a", 0, 0, 0.1874]}, "series": ["Guests on C's site in SiC (P6_3mc)", "Cr on C's site in different crystals"], "results": {"r²SCAN": {"method": {"name": "r²SCAN supercell at one k-point, searched from several starting structures in PBEsol, corrected for its size, and set against HSE06's band edges, with the energies of the states that are stable or nearly so from a larger supercell of 184 atoms", "program": "VASP 6.6.1 for the supercells and the alignment of the band edges, and our DFT code for the host's permittivities, gap in HSE06 and competing phases, with our own scripts for the search, the relaxations and the size correction", "known_error": "As it's run here, against 45 measured levels of 3d metals on a site (19 in Si or Ge), this method was 0.21 eV off on average, or 17% of the gap (101% at worst), and mostly too high, where guessing mid-gap is 24% off. Any that it didn't find in the gap (8) count as at its edge. That missed our pass mark, since it often mistook the change from one guest to another. As it's run here, 30 levels of 3d metals were 0.19 eV from measured ones on average, or 22% of their mean depth, and mostly too high. Any that it didn't find in the gap (1) count as at its edge. The tests of the method as it's run here weren't blind: the calculation, and our rules for which values count, were refined after results on those cases had been seen, though nothing was fitted to them. With earlier builds and no larger supercell, a blind test passed our mark on 28 levels of Ti to Cu, nearly all in tetrahedral semiconductors, whose depths were 0.18 eV from measured ones on average (21% of the mean depth), though both in gaps of over 3.5 eV were 0.8 eV too high. Formation energies were checked only for 8 interstitial 3d metals in Si, and were 0.43 eV (16%) from measured ones on average, and mostly too low.", "formation_energies": "They are VASP's, all lowered by 0.05 eV, which is our DFT code's difference from it on single points at a charge of +1, each with its own elements. That is because VASP's PAW files here are lighter."}, "values": {"host_band_gap_in_HSE06_eV": 3.14, "stable_charges": [3, 2, 1, 0, -1], "transition_levels": [{"charges": "+3/+2", "above_valence_band_eV": 0.28, "below_conduction_band_eV": 2.86}, {"charges": "+2/+1", "above_valence_band_eV": 0.72, "below_conduction_band_eV": 2.42}, {"charges": "+1/0", "above_valence_band_eV": 2.14, "below_conduction_band_eV": 1.0}, {"charges": "0/-1", "above_valence_band_eV": 2.89, "below_conduction_band_eV": 0.25}], "formation_energy_with_fermi_level_at_valence_band_top_eV": {"+4": 3.77, "+3": 3.63, "+2": 3.91, "+1": 4.63, "0": 6.77, "-1": 9.66, "-2": 13.05}, "formation_energy_with_fermi_level_in_mid_gap_eV": 6.2, "growth_for_these_energies": {"favours_the_defect": "most", "chemical_potentials_from_elements_at_0_K_eV": {"Cr": -0.15, "C": -0.27}, "in_equilibrium_with": ["solid Cr₅Si₃ (structure by analogy)", "solid CrSi₂ from the Materials Project"]}, "unpaired_electrons": {"+3": 1, "+2": null, "+1": 3, "0": 2, "-1": 1}, "capture_of_a_carrier": {"charge_before": 0, "captures": "hole", "zero_phonon_line_eV": 2.14, "relaxation_energy_eV": 0.51, "mean_phonon_energy_meV": 63, "huang_rhys_factor": 8.1, "classical_barrier_to_nonradiative_capture_eV": 1.29, "emission_peak_if_radiative_eV": 1.62, "emission_width_at_300_K_eV": 0.46}}, "bader_charges": {"method": "Bader's partition of r²SCAN's density in our DFT code, on VASP's structures and spins, in units of e. They are usually much smaller than formal charges.", "by_the_cell's_charge": {"+3": {"guest": 0.53, "atom_that_it_replaces": -2.89, "nearest_neighbours": [{"element": "Si", "count": 3, "mean_charge": 2.24, "in_the_perfect_crystal": 2.89}, {"element": "C", "count": 3, "mean_charge": -2.64, "in_the_perfect_crystal": -2.89}]}, "+2": {"guest": 0.54, "atom_that_it_replaces": -2.89, "nearest_neighbours": [{"element": "Si", "count": 3, "mean_charge": 2.17, "in_the_perfect_crystal": 2.89}, {"element": "C", "count": 3, "mean_charge": -2.72, "in_the_perfect_crystal": -2.89}]}, "+1": {"guest": 0.3, "atom_that_it_replaces": -2.89, "nearest_neighbours": [{"element": "Si", "count": 6, "mean_charge": 2.52, "in_the_perfect_crystal": 2.89}, {"element": "C", "count": 3, "mean_charge": -2.8, "in_the_perfect_crystal": -2.89}]}, "0": {"guest": -0.2, "atom_that_it_replaces": -2.89, "nearest_neighbours": [{"element": "Si", "count": 3, "mean_charge": 2.27, "in_the_perfect_crystal": 2.89}, {"element": "C", "count": 3, "mean_charge": -2.85, "in_the_perfect_crystal": -2.89}]}, "−1": {"guest": -0.29, "atom_that_it_replaces": -2.89, "nearest_neighbours": [{"element": "Si", "count": 3, "mean_charge": 2.17, "in_the_perfect_crystal": 2.89}, {"element": "C", "count": 3, "mean_charge": -2.88, "in_the_perfect_crystal": -2.89}]}}}, "second_code": {"method": "Our DFT code repeated the stable states in r²SCAN as single points on VASP's structures and spins, with its own PAW files and its own energies of the elements. It then searched each for a lower electronic state, with the spin free and the atoms held. The structures, the band edges, any change in a larger supercell and any hydrogen-like estimate are taken from the first calculation, so those aren't checked.", "levels_above_valence_band": {"(+3/+2)": {"VASP_eV": 0.28, "dft_eV": 0.28, "difference_as_percent_of_the_gap": 0.1}, "(+2/+1)": {"VASP_eV": 0.72, "dft_eV": 0.74, "difference_as_percent_of_the_gap": 0.5}, "(+1/0)": {"VASP_eV": 2.14, "dft_eV": 2.14, "difference_as_percent_of_the_gap": 0.1}, "(0/−1)": {"VASP_eV": 2.89, "dft_eV": 2.89, "difference_as_percent_of_the_gap": -0.2}}, "formation_energy_from_the_elements_in_mid_gap": {"VASP_eV": 6.37, "dft_eV": 6.32, "difference_as_percent": -0.8}, "search_by_charge": {"+3": "It found no state more than 0.05 eV lower.", "+2": "It found no state more than 0.05 eV lower.", "+1": "It found no state more than 0.05 eV lower.", "0": "It found no state more than 0.05 eV lower.", "−1": "It found no state more than 0.05 eV lower."}}}, "HSE06": {"method": {"name": "HSE06 supercell at one k-point, with the atoms relaxed from where r²SCAN left them after a search in PBEsol, and also from where the other hybrid did, and corrected for its size, with r²SCAN's changes of energy in a larger supercell of 184 atoms", "program": "Our DFT code, after the semilocal runs in VASP 6.6.1, with our own scripts for the search, the relaxations and the size correction", "known_error": "As it's run here, against 45 measured levels of 3d metals on a site (19 in Si or Ge), this method was 0.18 eV off on average, or 16% of the gap (101% at worst), where guessing mid-gap is 24% off. Any that it didn't find in the gap (7) count as at its edge. That missed our pass mark, since it often mistook the change from one guest to another. As it's run here, 30 levels of 3d metals were 0.18 eV from measured ones on average, or 21% of their mean depth. Any that it didn't find in the gap (5) count as at its edge. The tests of the method as it's run here weren't blind: the calculation, and our rules for which values count, were refined after results on those cases had been seen, though nothing was fitted to them."}, "values": {"host_band_gap_eV": 3.14, "stable_charges": [3, 2, 1, 0, -1], "transition_levels": [{"charges": "+3/+2", "above_valence_band_eV": 0.26, "below_conduction_band_eV": 2.88}, {"charges": "+2/+1", "above_valence_band_eV": 0.67, "below_conduction_band_eV": 2.47}, {"charges": "+1/0", "above_valence_band_eV": 2.18, "below_conduction_band_eV": 0.96}, {"charges": "0/-1", "above_valence_band_eV": 2.89, "below_conduction_band_eV": 0.25}], "capture_of_a_carrier": {"charge_before": 0, "captures": "hole", "zero_phonon_line_eV": 2.18, "relaxation_energy_eV": 0.49, "mean_phonon_energy_meV": 63, "huang_rhys_factor": 7.7, "classical_barrier_to_nonradiative_capture_eV": 1.46, "emission_peak_if_radiative_eV": 1.69, "emission_width_at_300_K_eV": 0.45}}}, "DD-RSH-CAM": {"method": {"name": "DD-RSH-CAM supercell at one k-point, with the atoms relaxed from where r²SCAN left them after a search in PBEsol, and corrected for its size, with r²SCAN's changes of energy in a larger supercell of 184 atoms", "program": "Our DFT code, after the semilocal runs in VASP 6.6.1, with our own scripts for the search, the relaxations and the size correction", "known_error": "As it's run here, against 42 measured levels of 3d metals on a site (19 in Si or Ge), this method was 0.23 eV off on average, or 19% of the gap (89% at worst), where guessing mid-gap is 24% off. Any that it didn't find in the gap (7) count as at its edge. That missed our pass mark, since it often mistook the change from one guest to another. It gave no value for 3 more. As it's run here, 27 levels of 3d metals were 0.44 eV from measured ones on average, or 51% of their mean depth. We count that as a miss. Any that it didn't find in the gap (7) count as at its edge. It gave no value for 3 more, which may be the harder ones. The tests of the method as it's run here weren't blind: the calculation, and our rules for which values count, were refined after results on those cases had been seen, though nothing was fitted to them."}, "values": {"host_band_gap_eV": 3.34, "stable_charges": [3, 2, 1, 0, -1], "transition_levels": [{"charges": "+3/+2", "above_valence_band_eV": 0.68, "below_conduction_band_eV": 2.66}, {"charges": "+2/+1", "above_valence_band_eV": 1.06, "below_conduction_band_eV": 2.28}, {"charges": "+1/0", "above_valence_band_eV": 2.57, "below_conduction_band_eV": 0.77}, {"charges": "0/-1", "above_valence_band_eV": 3.32, "below_conduction_band_eV": 0.02}], "capture_of_a_carrier": {"charge_before": 2, "captures": "electron", "zero_phonon_line_eV": 2.28, "relaxation_energy_eV": 0.59, "mean_phonon_energy_meV": 60, "huang_rhys_factor": 9.7, "classical_barrier_to_nonradiative_capture_eV": 1.23, "emission_peak_if_radiative_eV": 1.7, "emission_width_at_300_K_eV": 0.49}}}}, "agreement": "The functionals r²SCAN, HSE06 and DD-RSH-CAM agree that this defect can turn positive (a donor level) or negative (an acceptor level), and that it is stable at a charge of +3, +2, +1, 0 and −1. A level counts here however deep it is, and needn't dope the crystal. Of the levels that can be compared, (+3/+2) differs most: r²SCAN, HSE06 and DD-RSH-CAM put it 9%, 8% and 20% of the way up their gaps, and differ by 12% of the gap. These results aren't independent: the hybrids start from r²SCAN's structures and spins, or from each other's, and try no other charge, and r²SCAN takes HSE06's band edges. At a charge of +3 their spins differ, with a net moment of 1 μB in r²SCAN, 5 μB in HSE06 and 5 μB in DD-RSH-CAM. At a charge of +2 their spins differ, with a net moment of 2 μB in r²SCAN, 4 μB in HSE06 and 4 μB in DD-RSH-CAM.", "formation_energy_from_the_elements_in_mid_gap": {"about": "The guest comes from its element at 0 K, and any atom that it replaces returns to its own, so no compound limits their chemical potentials. The Fermi level is in the middle of HSE06's gap, and each method has its own lowest charge there. The elements have r²SCAN's structures and magnetic orders in each method, but for weak moments and moves worth under 0.05 eV, and any change that r²SCAN found in a larger supercell is added in each. Unless it's noted otherwise, the r²SCAN and rev-vdW-DF2 values are VASP's, shifted by our DFT code's difference from it on single points in r²SCAN. The HSE06 value comes from the same code and supercells as its levels, with no dispersion forces. The rev-vdW-DF2 value comes from single points in VASP on r²SCAN's structures and spins, at each charge within 0.5 eV of the lowest in r²SCAN. HSE06's and rev-vdW-DF2's formation energies haven't been checked against measurements. HSE06's value rests on elemental Cr, and a hybrid is poorly suited to a magnetic metal.", "r²SCAN": {"program": "VASP, shifted towards our DFT code", "charge": 1, "energy_eV": 6.32}, "HSE06": {"program": "our DFT code", "charge": 1, "energy_eV": 6.37, "by_charge_with_fermi_level_at_valence_band_top_eV": {"+3": 3.87, "+2": 4.13, "+1": 4.8, "0": 6.97, "−1": 9.87}}, "rev-vdW-DF2": {"program": "VASP, shifted towards our DFT code", "charge": 1, "energy_eV": 6.13}, "agreement": {"on_the_sign": "they agree", "spread_eV": 0.24, "spread_as_percent_of_the_mean_size": 4}}, "explaining_quantities": {"about": "These are for the first supercell, and the charges that came out stable, except those whose energy is only an estimate. Each functional relaxes from the last one's structure, and stops once it's predicted to gain under 8 meV more (16 in r²SCAN, after its first step), so distances may be a few hundredths of an Å off its own minimum, or still the last one's. One k-point can split bonds that should be equal, by as much as 6% for a soft centre in a narrow gap, and so a splitting of that size doesn't show a real distortion. A guest's move off its site may be false too. Orbitals are Kohn–Sham ones at the supercell's one k-point, which misses the band edges, and count from that functional's own valence-band top with no correction for the cell's charge, so they aren't transition levels. The nearest atoms needn't all be bonded.", "host_band_edges_on_r²SCAN's_structure_with_the_mean_potentials_aligned": {"r²SCAN": {"valence_band_top_eV": 0.0, "conduction_band_bottom_eV": 2.61}, "HSE06": {"valence_band_top_eV": -0.48, "conduction_band_bottom_eV": 2.66}}, "host_static_permittivity_in_r²SCAN_principal_values": [9.8, 9.8, 10.4], "r²SCAN": {"moments_and_shares": "within VASP's atomic spheres", "nearest_atoms_of_the_replaced_atom_Å": {"Si": [1.89, 1.89, 1.89, 1.89]}, "by_charge": {"+3": {"nearest_atoms_Å": {"C": [1.98, 2.01, 2.02], "Si": [2.24, 2.24, 2.24]}, "guest_off_its_site_Å": 1.57, "largest_move_of_a_host_atom_Å": 0.26, "the_cell's_moment_μB": 1, "moment_on_the_guest_μB": 0.76, "highest_filled_orbital": {"eV": 0.08, "percent_on_the_guest": 58}, "lowest_empty_orbital": {"eV": 0.78, "percent_on_the_guest": 75}}, "+2": {"is_settled": false, "nearest_atoms_Å": {"C": [2.02, 2.05, 2.07], "Si": [2.22, 2.22, 2.22, 2.5, 2.52]}, "guest_off_its_site_Å": 1.51, "largest_move_of_a_host_atom_Å": 0.27, "the_cell's_moment_μB": 2, "moment_on_the_guest_μB": 1.52, "highest_filled_orbital": {"eV": 0.46, "percent_on_the_guest": 71}, "lowest_empty_orbital": {"eV": 1.0, "percent_on_the_guest": 72}}, "+1": {"nearest_atoms_Å": {"C": [2.15, 2.15, 2.15], "Si": [2.17, 2.17, 2.18, 2.61, 2.61, 2.62]}, "guest_off_its_site_Å": 1.31, "largest_move_of_a_host_atom_Å": 0.27, "the_cell's_moment_μB": 3, "moment_on_the_guest_μB": 2.07, "highest_filled_orbital": {"eV": 0.53, "percent_on_the_guest": 70}, "lowest_empty_orbital": {"eV": 2.06, "percent_on_the_guest": 40}}, "0": {"nearest_atoms_Å": {"Si": [2.12, 2.12, 2.13], "C": [2.28, 2.28, 2.29]}, "guest_off_its_site_Å": 1.08, "largest_move_of_a_host_atom_Å": 0.3, "the_cell's_moment_μB": 2, "moment_on_the_guest_μB": 1.45, "highest_filled_orbital": {"eV": 1.36, "percent_on_the_guest": 58}, "lowest_empty_orbital": {"eV": 2.56, "percent_on_the_guest": 61}}, "-1": {"nearest_atoms_Å": {"Si": [2.1, 2.1, 2.11, 2.61], "C": [2.24, 2.27, 2.32]}, "guest_off_its_site_Å": 1.11, "largest_move_of_a_host_atom_Å": 0.39, "the_cell's_moment_μB": 1, "moment_on_the_guest_μB": 0.78, "highest_filled_orbital": {"eV": 1.96, "percent_on_the_guest": 70}, "lowest_empty_orbital": {"eV": 2.82, "percent_on_the_guest": 59}}}}, "HSE06": {"moments_and_shares": "Hirshfeld's and Voronoi's, in our DFT code", "nearest_atoms_of_the_replaced_atom_Å": {"Si": [1.89, 1.89, 1.89, 1.89]}, "by_charge": {"+3": {"nearest_atoms_Å": {"C": [2.12, 2.16, 2.16], "Si": [2.3, 2.3, 2.33, 2.61, 2.61]}, "guest_off_its_site_Å": 1.32, "largest_move_of_a_host_atom_Å": 0.53, "the_cell's_moment_μB": 5, "moment_on_the_guest_μB": 3.59, "highest_filled_orbital": {"eV": -0.27, "percent_on_the_guest": 13}, "lowest_empty_orbital": {"eV": 1.63, "percent_on_the_guest": 27}}, "+2": {"nearest_atoms_Å": {"C": [2.13, 2.13, 2.15], "Si": [2.21, 2.22, 2.33, 2.6, 2.6, 2.6]}, "guest_off_its_site_Å": 1.34, "largest_move_of_a_host_atom_Å": 0.45, "the_cell's_moment_μB": 4, "moment_on_the_guest_μB": 3.0, "highest_filled_orbital": {"eV": 0.38, "percent_on_the_guest": 30}, "lowest_empty_orbital": {"eV": 1.89, "percent_on_the_guest": 28}}, "+1": {"nearest_atoms_Å": {"C": [2.14, 2.14, 2.15], "Si": [2.19, 2.19, 2.2, 2.6, 2.6, 2.61]}, "guest_off_its_site_Å": 1.32, "largest_move_of_a_host_atom_Å": 0.28, "the_cell's_moment_μB": 3, "moment_on_the_guest_μB": 2.43, "highest_filled_orbital": {"eV": 0.5, "percent_on_the_guest": 29}, "lowest_empty_orbital": {"eV": 2.79, "percent_on_the_guest": 17}}, "0": {"nearest_atoms_Å": {"Si": [2.14, 2.14, 2.15, 2.65], "C": [2.27, 2.27, 2.27]}, "guest_off_its_site_Å": 1.09, "largest_move_of_a_host_atom_Å": 0.33, "the_cell's_moment_μB": 2, "moment_on_the_guest_μB": 1.81, "highest_filled_orbital": {"eV": 1.47, "percent_on_the_guest": 40}, "lowest_empty_orbital": {"eV": 3.33, "percent_on_the_guest": 23}}, "-1": {"nearest_atoms_Å": {"Si": [2.09, 2.1, 2.11, 2.57], "C": [2.24, 2.27, 2.33]}, "guest_off_its_site_Å": 1.1, "largest_move_of_a_host_atom_Å": 0.41, "the_cell's_moment_μB": 1, "moment_on_the_guest_μB": 0.91, "highest_filled_orbital": {"eV": 1.97, "percent_on_the_guest": 44}, "lowest_empty_orbital": {"eV": 3.51, "percent_on_the_guest": 9}}}}, "DD-RSH-CAM": {"moments_and_shares": "Hirshfeld's and Voronoi's, in our DFT code", "nearest_atoms_of_the_replaced_atom_Å": {"Si": [1.89, 1.89, 1.89, 1.89]}, "by_charge": {"+3": {"nearest_atoms_Å": {"C": [2.16, 2.21, 2.21], "Si": [2.3, 2.3, 2.34, 2.66, 2.66]}, "guest_off_its_site_Å": 1.23, "largest_move_of_a_host_atom_Å": 0.6, "the_cell's_moment_μB": 5, "moment_on_the_guest_μB": 3.79, "highest_filled_orbital": {"eV": -0.33, "percent_on_the_guest": 3}, "lowest_empty_orbital": {"eV": 2.17, "percent_on_the_guest": 21}}, "+2": {"nearest_atoms_Å": {"C": [2.14, 2.14, 2.15], "Si": [2.22, 2.23, 2.33, 2.61, 2.61, 2.62]}, "guest_off_its_site_Å": 1.32, "largest_move_of_a_host_atom_Å": 0.48, "the_cell's_moment_μB": 4, "moment_on_the_guest_μB": 3.27, "highest_filled_orbital": {"eV": 0.68, "percent_on_the_guest": 24}, "lowest_empty_orbital": {"eV": 2.37, "percent_on_the_guest": 21}}, "+1": {"nearest_atoms_Å": {"C": [2.13, 2.14, 2.14], "Si": [2.2, 2.2, 2.21, 2.6, 2.6, 2.61]}, "guest_off_its_site_Å": 1.32, "largest_move_of_a_host_atom_Å": 0.3, "the_cell's_moment_μB": 3, "moment_on_the_guest_μB": 2.83, "highest_filled_orbital": {"eV": 0.77, "percent_on_the_guest": 23}, "lowest_empty_orbital": {"eV": 3.13, "percent_on_the_guest": 12}}, "0": {"nearest_atoms_Å": {"Si": [2.17, 2.17, 2.17, 2.71, 2.71], "C": [2.25, 2.25, 2.26]}, "guest_off_its_site_Å": 1.13, "largest_move_of_a_host_atom_Å": 0.33, "the_cell's_moment_μB": 2, "moment_on_the_guest_μB": 2.56, "highest_filled_orbital": {"eV": 2.04, "percent_on_the_guest": 24}, "lowest_empty_orbital": {"eV": 3.67, "percent_on_the_guest": 6}}, "-1": {"nearest_atoms_Å": {"Si": [2.11, 2.12, 2.13, 2.6], "C": [2.23, 2.27, 2.33]}, "guest_off_its_site_Å": 1.11, "largest_move_of_a_host_atom_Å": 0.39, "the_cell's_moment_μB": 1, "moment_on_the_guest_μB": 1.58, "highest_filled_orbital": {"eV": 2.34, "percent_on_the_guest": 36}, "lowest_empty_orbital": {"eV": 3.73, "percent_on_the_guest": 1}}}}}, "structure": {"host": {"relaxed_in": "r²SCAN", "relaxed_by": "our DFT code", "cell": {"a": 3.078, "c": 10.077}, "sites": [["Si", "2a", 0, 0, 0], ["Si", "2b", "1/3", "2/3", 0.2501], ["C", "2a", 0, 0, 0.1874], ["C", "2b", "1/3", "2/3", 0.4381]], "starting_structure": "a calculated one from the Alexandria database"}, "defect_in_r²SCAN": {"supercell_vectors_Å": [[0.0, 0.0, 10.077], [9.233, 5.331, 0.0], [0.0, 10.662, 0.0]], "the_16_nearest_atoms_from_the_guest_by_charge_Å": {"+3": [["C", 0.26, 0.16, -1.95], ["C", 1.8, -0.7, 0.54], ["C", 0.29, 1.93, 0.53], ["Si", 0.31, -1.78, 1.32], ["Si", -1.39, 1.17, 1.31], ["Si", -1.42, -0.81, -1.54], ["Si", 1.9, -0.79, -1.4], ["Si", 0.26, 2.06, -1.39], ["Si", 1.88, 1.1, 1.26], ["C", 0.27, -3.44, 0.55], ["C", -1.3, -2.56, -2.0], ["C", -2.87, 0.17, -2.01], ["C", -2.85, 1.97, 0.55], ["Si", -2.9, -1.66, 1.21], ["C", -1.29, 1.07, 3.14], ["C", 0.27, -1.64, 3.15]], "+2, not settled": [["C", -0.31, 0.15, -1.99], ["C", -0.34, 1.95, 0.54], ["C", -1.88, -0.71, 0.53], ["Si", 1.33, 1.21, 1.31], ["Si", -0.4, -1.76, 1.29], ["Si", 1.36, -0.8, -1.57], ["Si", -0.33, 2.04, -1.41], ["Si", -1.94, -0.76, -1.41], ["Si", -1.94, 1.1, 1.22], ["Si", 2.75, -1.6, 1.15], ["C", 2.8, 2.0, 0.53], ["C", 2.82, 0.19, -2.04], ["C", -0.34, -3.44, 0.53], ["C", 1.24, -2.56, -2.04], ["C", 1.23, 1.09, 3.13], ["C", -0.34, -1.63, 3.13]], "+1": [["C", 2.01, -0.62, 0.44], ["C", 0.46, 0.27, -2.09], ["C", 0.47, 2.06, 0.44], ["Si", 0.57, -1.71, 1.21], ["Si", -1.2, 1.35, 1.21], ["Si", -1.21, -0.7, -1.68], ["Si", 2.04, -0.65, -1.49], ["Si", 0.45, 2.09, -1.49], ["Si", 2.05, 1.19, 1.11], ["Si", -2.48, -1.43, 0.99], ["C", 0.5, -3.37, 0.43], ["C", -2.67, 2.12, 0.43], ["C", -1.09, -2.46, -2.15], ["C", 0.5, -1.54, 3.04], ["C", -2.68, 0.29, -2.15], ["C", -1.09, 1.21, 3.04]], "0": [["Si", -1.01, 1.49, 1.13], ["Si", 0.78, -1.61, 1.14], ["Si", -1.01, -0.58, -1.78], ["C", 2.19, -0.51, 0.36], ["C", 0.65, 2.16, 0.36], ["C", 0.64, 0.37, -2.17], ["Si", -2.19, -1.26, 0.87], ["Si", 2.2, -0.53, -1.55], ["Si", 0.64, 2.17, -1.55], ["Si", 2.21, 1.28, 1.02], ["C", 0.69, -3.28, 0.35], ["C", -2.49, 2.24, 0.35], ["C", -0.9, 1.32, 2.97], ["C", 0.7, -1.44, 2.97], ["C", -0.9, -2.36, -2.24], ["C", -2.5, 0.4, -2.25]], "-1": [["Si", -1.08, -0.53, -1.72], ["Si", 0.72, -1.54, 1.23], ["Si", -1.01, 1.43, 1.17], ["C", 0.61, 0.4, -2.11], ["C", 2.18, -0.48, 0.43], ["C", 0.63, 2.2, 0.43], ["Si", -2.15, -1.19, 0.89], ["Si", 2.17, -0.5, -1.48], ["Si", 0.59, 2.19, -1.47], ["Si", 2.16, 1.3, 1.08], ["C", -0.94, -2.32, -2.19], ["C", 0.67, -3.23, 0.43], ["C", -2.56, 0.44, -2.22], ["C", -2.51, 2.27, 0.43], ["C", 0.68, -1.42, 3.07], ["C", -0.93, 1.37, 3.03]]}}}, "notes": {"on all the methods": ["Charges from +4 to −2 were calculated, in a supercell of 96 atoms whose images lie 10.1 Å apart. There, at one mean-value k-point, away from Γ, VASP relaxed 197 defect structures with PBEsol, and then, with r²SCAN, the best at each charge that the defect held. A relaxation stops, often at its first step in the second functional, once it is predicted to gain under 4 meV more in the first or 8 meV in the second (16 after its first step), and that gain is counted. One that runs out of steps may have up to 50 meV left. The size correction (after Kumagai and Oba) uses a static permittivity of 9.8 to 10.4 by axis. Of the structures in PBEsol, 84 began from random distortions on the reported site, at charges of +4, +3, +2, +1, 0, −1 and −2, and three of these came to no usable end. Where PBEsol left other forms near the best there, the lowest few were relaxed in r²SCAN too. Last, seven in PBEsol began from the best structure of a nearby charge. That stage, with its finds carried to nearby charges, lowered the first supercell's own state by 0.06 eV at +4 and 0.07 eV at +2. Each of two sites of C had its own search through the charges. The numbers here are for the site C1, on which the defect costs least in r²SCAN, to within 0.05 eV, at a charge of 0.", "The levels on the other site are only for information, and are from r²SCAN's energies in the first supercell, counted from HSE06's valence-band top. On C2 it costs 0.49 eV more in mid-gap, and has (+3/+2) at 0.44 eV; (+2/+1) at 1.45 eV; (+1/0) at 2.09 eV; (0/−1) at 2.52 eV.", "Only the nearest neighbours are listed, so longer bonds may be left out.", "An element's sites are numbered in the order in which the structure lists them.", "Every value leaves out spin–orbit coupling, which in r²SCAN hardly changes the host's gap.", "The host was relaxed with its symmetry kept. On a coarser k-mesh that both codes took, VASP's gap with the supercell's PAW files differs from our DFT code's in HSE06 by +0.004 eV (+0.1%), and in DD-RSH-CAM by +0.027 eV (+0.8%).", "DD-RSH-CAM's share of exact exchange comes from the electronic permittivity in r²SCAN, and wasn't made self-consistent. Fitted to the screening in the random-phase approximation on r²SCAN's bands, its inverse range is 1.45 Å⁻¹.", "The search can still miss a lower structure. In 91 settled defects of a random sample, twelve further random starting structures at each charge that they held lowered the least energy at some Fermi level by over 0.1 eV in 11, in r²SCAN's first supercell. The median of those falls was 0.4 eV (17% of the gap), and the largest 1.9 eV. Counting unstable charges too, 27 of 424 states fell by over 0.1 eV. This record's values include no such further random structures.", "At a charge of +4 and +2, the stage with random starts replaced the search's earlier state, for a gain of under 0.5 eV. That earlier state didn't go on to any larger supercell or hybrid, where it could be the lower. ", "To scale any error here, 0.1 eV is 3.2% of this crystal's gap in HSE06. The tests and other runs of ours that the methods' notes cite mostly used earlier builds of the programs."], "on r²SCAN": ["Aligned by the mean electrostatic potential, HSE06's valence-band top lies 0.48 eV below r²SCAN's, and its conduction-band bottom 0.05 eV above r²SCAN's, whose gap is 2.61 eV with the supercell's settings. Unless it is said below, a deep level stays put while those edges move, so its depth changes by that edge's shift.", "With r²SCAN, VASP also relaxed the states that are stable or nearly so in a larger supercell, of 184 atoms whose images lie 13.0 Å apart, and corrected them likewise. That changed their energies by −0.09 eV at +4, −0.11 eV at +3, −0.01 eV at +2, −0.05 eV at +1, +0.01 eV at 0, −0.01 eV at −1 and −0.06 eV at −2. The results include those changes, while the structures and the relaxation that follows a capture are the first cell's. Any other charge takes the change of the nearest one that was repeated. Counting from the valence-band top, the first cell alone gave (+3/+2) at 0.18 eV; (+2/+1) at 0.77 eV; (+1/0) at 2.08 eV; (0/−1) at 2.91 eV. A still larger cell might move (+3/+2) by up to as much again, either way.", "At a charge of +2, with two unpaired electrons and 88% of the atoms' spin on one Cr, it has 3 C at 2.02 to 2.07 Å and 3 Si at 2.22 Å, where C had 4 Si at 1.89 Å (of which 1 Si is now 3.39 Å away), and lies 1.5 Å off the site. At a charge of +1, with three unpaired electrons and 87% of the atoms' spin on one Cr, it has 3 C at 2.15 Å and 6 Si at 2.17 to 2.62 Å, where C had 4 Si at 1.89 Å (of which 1 Si is now 3.03 Å away), and lies 1.3 Å off the site. At a charge of +3, with one unpaired electron and 80% of the atoms' spin on one Cr, it has 3 C at 1.98 to 2.02 Å and 3 Si at 2.24 Å, where C had 4 Si at 1.89 Å (of which 1 Si is now 3.55 Å away), and lies 1.6 Å off the site. At a charge of 0, with two unpaired electrons and 83% of the atoms' spin on one Cr, it has 3 Si at 2.13 Å and 3 C at 2.28 Å, where C had 4 Si at 1.89 Å (of which 1 Si is now 2.67 Å away), and lies 1.1 Å off the site. At a charge of −1, with one unpaired electron and 82% of the atoms' spin on one Cr, it has 3 Si at 2.10 Å and 3 C at 2.24 to 2.32 Å, where C had 4 Si at 1.89 Å (of which 1 Si is now 2.61 Å away), and lies 1.1 Å off the site.", "At a charge of 0 the defect can capture a hole from the valence-band top, which frees 2.14 eV. The atoms then move, by 1.8 amu^½ Å in mass-weighted distance, and give 0.51 eV to phonons, so the emission peaks at 1.62 eV. Of that relaxation, 0.10 eV is the correction for the cell's size, mostly for the ions' polarisation beyond it. The motion and its forces are only those within the cell. By the forces that set off that motion, the phonons' mean energy is 63 meV, and so the Huang–Rhys factor is 8.1. That makes the band 0.42 eV wide at half its height in the cold, and 0.46 eV at 300 K. The two states' parabolas cross 1.3 eV up, which is the classical barrier to capture without light. Any error in HSE06's gap passes into these energies. Stiff modes rule the phonons' mean energy, so the Huang–Rhys factor is a lower bound. This isn't the light of a transition within Cr's own d or f shells, which wasn't calculated. In our tests of an earlier version of this method in GaN, emission peaks were 0.15 to 0.9 eV too low, or 4 to 26% of its gap.", "Where Cr has a partly filled d or f shell, its levels are less sure, since r²SCAN misplaces such a shell. The spin isn't settled, since in the first supercell, with four unpaired electrons the charge of +2 lies only about 0.11 eV higher than with two. That near the valence-band top, and at so high a charge, (+3/+2) may not lie in the gap at all, given the error of the correction for the cell's size.", "At a charge of +4, where it isn't stable, the last carriers may be the band's own, which only so small a cell holds near the defect. The size correction reaches 3.2 eV in the first supercell, so the energy at a charge of +4 and +3 is less sure. The level (+3/+2) lies inside r²SCAN's own valence band, and would leave the gap if it moved with that edge to HSE06's. HSE06 often makes so wide a gap too narrow, by a few tenths of an eV or, in the widest, by over 2 eV, so levels may lie further from one edge or both than is given, and one just inside the true gap may be missed. The edges' error also passes into the formation energies of charged states, and of those with a shallow or localised carrier.", "The chemical potentials rest on energies at 0 K in r²SCAN, by our DFT code, of the elements, the host and any competing phases, each relaxed within its symmetry and searched for lower magnetic states in small cells. Those phases were picked from lists of known and predicted crystals by earlier calculations and learned potentials' estimates, so one may have been missed. Unmeasured cells that seem to be only the host with a little of the guest weren't counted."], "on HSE06": ["Our DFT code then relaxed the perfect cell and eleven of the defect's structures in HSE06, on the same lattice. The perfect cell's atoms hardly moved. The valence-band top and the gap of 3.14 eV are HSE06's by our DFT code for the crystal's own cell, whose atoms were relaxed likewise, but on a k-mesh and with its symmetry kept. That hardly changed the gap.", "At each structure's end our DFT code searched for a lower electronic state, with the net spin free. The atoms were held in that search, so it can miss a state that is lower only once they have moved. For the states that count it found none more than 0.03 eV lower.", "At a charge of +4 the defect was also relaxed from the structure and spin that it has in DD-RSH-CAM, which gave the state that counts, whose gain on relaxing is from there.", "With r²SCAN, VASP also relaxed the states that are stable or nearly so in a larger supercell, of 184 atoms whose images lie 13.0 Å apart, and corrected them likewise. That changed their energies by −0.09 eV at +4, −0.11 eV at +3, −0.01 eV at +2, −0.05 eV at +1, +0.01 eV at 0, −0.01 eV at −1 and −0.06 eV at −2. HSE06 wasn't run in that cell, and its energies at those charges are given the same changes. A still larger cell might move a level by up to as much again, either way. Any other charge takes the change of the nearest one that was repeated.", "As the Fermi level rises through the gap, the defect's charge goes from +3 to +2, then +1, then 0, then −1. (+3/+2) lies 0.26 eV above the valence-band top and 2.88 eV below the conduction-band bottom. (+2/+1) lies 0.67 eV above the valence-band top and 2.47 eV below the conduction-band bottom. (+1/0) lies 2.18 eV above the valence-band top and 0.96 eV below the conduction-band bottom. (0/−1) lies 2.89 eV above the valence-band top and 0.25 eV below the conduction-band bottom.", "Counting from the valence-band top, the study from r²SCAN's energies, in the same gap, has (+3/+2) at 0.28 eV; (+2/+1) at 0.72 eV; (+1/0) at 2.14 eV; (0/−1) at 2.89 eV.", "At a charge of +2, with four unpaired electrons and 73% of the atoms' spin on one Cr, it has 3 C at 2.13 Å and 3 Si at 2.21 to 2.33 Å, where C had 4 Si at 1.89 Å (of which 1 Si is now 3.16 Å away), and lies 1.3 Å off the site. At a charge of +3, with five unpaired electrons and 70% of the atoms' spin on one Cr, it has 3 C at 2.12 to 2.16 Å and 3 Si at 2.30 to 2.33 Å, where C had 4 Si at 1.89 Å (of which 1 Si is now 3.19 Å away), and lies 1.3 Å off the site. At a charge of +1, with three unpaired electrons and 78% of the atoms' spin on one Cr, it has 3 C at 2.14 Å and 6 Si at 2.19 to 2.61 Å, where C had 4 Si at 1.89 Å (of which 1 Si is now 3.02 Å away), and lies 1.3 Å off the site. At a charge of 0, with two unpaired electrons and 82% of the atoms' spin on one Cr, it has 3 Si at 2.14 Å and 3 C at 2.27 Å, where C had 4 Si at 1.89 Å (of which 1 Si is now 2.65 Å away), and lies 1.1 Å off the site. At a charge of −1, with one unpaired electron and 76% of the atoms' spin on one Cr, it has 3 Si at 2.10 Å and 3 C at 2.24 to 2.33 Å, where C had 4 Si at 1.89 Å (of which 1 Si is now 2.57 Å away), and lies 1.1 Å off the site.", "The defect's own relaxation in HSE06 gained 0.01 eV at +4, 0.03 eV at +3, 0.02 eV at +2, 0.02 eV at +1, 0.03 eV at 0, 0.01 eV at −1 and 0.02 eV at −2.", "At a charge of 0 the defect can capture a hole from the valence-band top, which frees 2.18 eV. The atoms then move, by 1.9 amu^½ Å in mass-weighted distance, and give 0.49 eV to phonons, so the emission peaks at 1.69 eV. Of that relaxation, 0.10 eV is the correction for the cell's size, mostly for the ions' polarisation beyond it. The motion and its forces are only those within the cell. By the forces that set off that motion, the phonons' mean energy is 63 meV, and so the Huang–Rhys factor is 7.7. That makes the band 0.41 eV wide at half its height in the cold, and 0.45 eV at 300 K. The two states' parabolas cross 1.5 eV up, which is the classical barrier to capture without light. Any error in HSE06's gap passes into these energies. Stiff modes rule the phonons' mean energy, so the Huang–Rhys factor is a lower bound. This isn't the light of a transition within Cr's own d or f shells, which wasn't calculated. This hybrid's light, as it's calculated here, wasn't checked against measurement.", "Where Cr has a partly filled d or f shell, its levels are less sure, since its starting structures and spins come from semilocal functionals, and a hybrid too can misplace such a shell. That near the valence-band top, and at so high a charge, (+3/+2) may not lie in the gap at all, given the error of the correction for the cell's size.", "HSE06 often makes so wide a gap too narrow, by a few tenths of an eV or, in the widest, by over 2 eV, so levels may lie further from one edge or both than is given, and one just inside the true gap may be missed."], "on DD-RSH-CAM": ["Our DFT code then relaxed the perfect cell and ten of the defect's structures in DD-RSH-CAM, on the same lattice. The perfect cell's atoms hardly moved. The valence-band top and the gap of 3.34 eV are DD-RSH-CAM's by our DFT code for the crystal's own cell, whose atoms were relaxed likewise, but on a k-mesh and with its symmetry kept. That hardly changed the gap. DD-RSH-CAM's share of exact exchange falls from 100% at short range to 15% at long range, which is the inverse of the crystal's electronic permittivity, and is half way between at 0.3 Å.", "At each structure's end our DFT code searched for a lower electronic state, with the net spin free. The atoms were held in that search, so it can miss a state that is lower only once they have moved. At a charge of +4 the state that counts is that search's, with four unpaired electrons, and lies 1.50 eV below the state with no net spin from which the search began, which is part of its gain on relaxing. At a charge of +3 the state that counts is that search's, with five unpaired electrons, and lies 1.08 eV below the state with one unpaired electron from which the search began, which is part of its gain on relaxing. At a charge of +2 the state that counts is that search's, with four unpaired electrons, and lies 0.37 eV below the state with two unpaired electrons from which the search began, which is part of its gain on relaxing.", "With r²SCAN, VASP also relaxed the states that are stable or nearly so in a larger supercell, of 184 atoms whose images lie 13.0 Å apart, and corrected them likewise. That changed their energies by −0.09 eV at +4, −0.11 eV at +3, −0.01 eV at +2, −0.05 eV at +1, +0.01 eV at 0, −0.01 eV at −1 and −0.06 eV at −2. DD-RSH-CAM wasn't run in that cell, and its energies at those charges are given the same changes. A still larger cell might move a level by up to as much again, either way. Any other charge takes the change of the nearest one that was repeated.", "As the Fermi level rises through the gap, the defect's charge goes from +3 to +2, then +1, then 0, then −1. (+3/+2) lies 0.68 eV above the valence-band top and 2.66 eV below the conduction-band bottom. (+2/+1) lies 1.06 eV above the valence-band top and 2.28 eV below the conduction-band bottom. (+1/0) lies 2.57 eV above the valence-band top and 0.77 eV below the conduction-band bottom. (0/−1) lies 3.32 eV above the valence-band top and 0.02 eV below the conduction-band bottom.", "Counting from the valence-band top, the study from r²SCAN's energies, in HSE06's gap of 3.1 eV, has (+3/+2) at 0.28 eV; (+2/+1) at 0.72 eV; (+1/0) at 2.14 eV; (0/−1) at 2.89 eV. That puts (+3/+2) 2.86 eV, (+2/+1) 2.42 eV, (+1/0) 1.00 eV and (0/−1) 0.25 eV below HSE06's conduction-band bottom.", "At a charge of +2, with four unpaired electrons and 79% of the atoms' spin on one Cr, it has 3 C at 2.14 Å and 3 Si at 2.22 to 2.33 Å, where C had 4 Si at 1.89 Å (of which 1 Si is now 3.13 Å away), and lies 1.3 Å off the site. At a charge of +3, with five unpaired electrons and 74% of the atoms' spin on one Cr, it has 3 C at 2.16 to 2.21 Å and 3 Si at 2.30 to 2.34 Å, where C had 4 Si at 1.89 Å (of which 1 Si is now 3.07 Å away), and lies 1.2 Å off the site. At a charge of +1, with three unpaired electrons and 82% of the atoms' spin on one Cr, it has 3 C at 2.14 Å and 5 Si at 2.20 to 2.60 Å, where C had 4 Si at 1.89 Å (of which 1 Si is now 3.02 Å away), and lies 1.3 Å off the site. At a charge of 0, with two unpaired electrons and 77% of the atoms' spin on one Cr, it has 3 Si at 2.17 Å and 3 C at 2.25 Å, where C had 4 Si at 1.89 Å (of which 1 Si is now 2.71 Å away), and lies 1.1 Å off the site. At a charge of −1, with one unpaired electron and 70% of the atoms' spin on one Cr, it has 3 Si at 2.12 Å and 3 C at 2.23 to 2.33 Å, where C had 4 Si at 1.89 Å (of which 1 Si is now 2.60 Å away), and lies 1.1 Å off the site.", "The defect's own relaxation in DD-RSH-CAM gained 1.53 eV at +4, 1.11 eV at +3, 0.40 eV at +2, 0.04 eV at +1, 0.08 eV at 0, 0.01 eV at −1 and 0.05 eV at −2.", "At a charge of +2 the defect can capture an electron from the conduction-band bottom, which frees 2.28 eV. The atoms then move, by 1.6 amu^½ Å in mass-weighted distance, and give 0.59 eV to phonons, so the emission peaks at 1.70 eV. Of that relaxation, 0.09 eV is the correction for the cell's size, mostly for the ions' polarisation beyond it. The motion and its forces are only those within the cell. By the forces that set off that motion, the phonons' mean energy is 60 meV, and so the Huang–Rhys factor is 9.7. That makes the band 0.44 eV wide at half its height in the cold, and 0.49 eV at 300 K. The two states' parabolas cross 1.2 eV up, which is the classical barrier to capture without light. Any error in DD-RSH-CAM's gap passes into these energies. The two charges' structures weren't found in matching places and orientations, and copies that are alike in the crystal can differ in energy in this supercell at its one k-point. So the final state was relaxed again from its copy nearest the initial structure, and ended 0.07 eV lower. The forces lead towards that copy, so the relaxation and distance above are to it. Stiff modes rule the phonons' mean energy, so the Huang–Rhys factor is a lower bound. This isn't the light of a transition within Cr's own d or f shells, which wasn't calculated. This hybrid's light, as it's calculated here, wasn't checked against measurement.", "Where Cr has a partly filled d or f shell, its levels are less sure, since its starting structures and spins come from semilocal functionals, and a hybrid too can misplace such a shell.", "The level (0/−1) lies so near the conduction-band bottom that the charge −1 may not be stable."]}, "run_times": ["HSE06 single point, with a search for lower states, in our DFT code (96 atoms): 147 s on 8 vCPUs (AMD EPYC).", "HSE06 relaxation, with a search for lower states, in our DFT code (96 atoms): 65 s on 8 vCPUs (AMD EPYC).", "HSE06 band edges of the host in our DFT code, 2 runs (8 atoms): 6 to 9 s each on 16 vCPUs (AMD EPYC).", "HSE06 relaxation of the host's own cell in our DFT code (8 atoms): 11 s on 8 vCPUs (AMD EPYC).", "HSE06 relaxation, with a search for lower states, in our DFT code, 11 runs (96 atoms): 16 to 32 s each on one H200.", "DD-RSH-CAM single point, with a search for lower states, in our DFT code (96 atoms): 237 s on 8 vCPUs (AMD EPYC).", "DD-RSH-CAM relaxation, with a search for lower states, in our DFT code, 2 runs (96 atoms): 75 to 592 s each on 8 vCPUs (AMD EPYC, Intel Xeon).", "DD-RSH-CAM band edges of the host in our DFT code, 2 runs (8 atoms): 7 to 9 s each on 16 vCPUs (AMD EPYC).", "DD-RSH-CAM relaxation of the host's own cell in our DFT code (8 atoms): 19 s on 8 vCPUs (AMD EPYC).", "DD-RSH-CAM relaxation, with a search for lower states, in our DFT code, 10 runs (96 atoms): 26 to 76 s each on one H200.", "HSE06 single point, with a search for lower states, in our DFT code (96 atoms): 12 s on one H200.", "DD-RSH-CAM single point, with a search for lower states, in our DFT code (96 atoms): 25 s on one H200.", "HSE06 single point of a reference in our DFT code, 2 runs (2 to 4 atoms): 16 to 29 s each on 8 vCPUs (AMD EPYC).", "r²SCAN single point, with a search for lower states, in our DFT code, 6 runs (96 atoms): 35 to 217 s each on 8 vCPUs (AMD EPYC, Intel Xeon).", "r²SCAN single point of a reference in our DFT code, 2 runs (2 to 4 atoms): 4 to 8 s each on 8 vCPUs (AMD EPYC)."]}